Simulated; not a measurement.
{"formula": "Mg2In4Bi3", "space_group": "P-1", "property": "orbital make-up of the electronic states", "method": {"name": "r²SCAN+rVV10, with Löwdin's projections of the states", "program": "our DFT code", "known_error": "In our tests on 61 crystals, our DFT code and VASP agreed within 0.05 eV on a centre and 1 point on a share nine times in ten, but another choice of orbitals often changes a share by 10 to 60% of itself, and typically moves a centre by 0.1 eV, or by 0.3 for an early metal's d and 0.7 for a metal's p."}, "notes": ["Our DFT code projects the states on free atoms' orbitals, made orthogonal by Löwdin's method, and our own script averages over energy, so counts and shares are approximate.", "A shell's centre is the mean energy of the middle 80% of its filled states, over all its element's atoms, and its marks are the means around their 10% and 90% points. Its count includes its share of the bonds, so a formally empty shell has one too.", "Energies are from the Fermi level, and states are counted down to −17 eV. A shell may have gaps between its marks, so its centre is a mean and needn't be a level. Weight in a distant band can pull a mark far out, and the centre too.", "Densities of states are of both spins, and are converged to about 5%, except beside narrow peaks and in dips. Those at the Fermi level are averaged over about 0.1 eV, so beside a steep edge they take in its tail.", "The rest of the states lies in shells that aren't named, such as most elements' outer s, or in no orbital, as between the atoms. Most metals' empty p shells aren't projected on, so their neighbours' counts and shares take in part of that weight.", "These states are calculated without spin–orbit coupling, which would split Bi 6p and In 5p."], "caution": "The crystal's structure or ground state is in some doubt; see the notes after the results.", "values": {"filled_shells": {"In 5s": {"electrons_per_atom": 1.4, "centre_eV": -4.84, "lower_mark_eV": -7.5, "upper_mark_eV": -1.2}, "In 5p": {"electrons_per_atom": 1.9, "centre_eV": null, "lower_mark_eV": null, "upper_mark_eV": -0.5}, "Bi 6s": {"electrons_per_atom": 1.8, "centre_eV": -10.84, "lower_mark_eV": -12.1, "upper_mark_eV": -5.6}, "Bi 6p": {"electrons_per_atom": 3.6, "centre_eV": -2.63, "lower_mark_eV": -5.7, "upper_mark_eV": -0.6}}, "states_at_the_fermi_level_per_eV_per_atom": 0.39, "mean_states_per_eV_per_atom_in_ranges_from_the_fermi_level": {"−1.5 to 0 eV": 0.47, "−0.3 to 0 eV": 0.44, "0 to 0.3 eV": 0.37, "0 to 1.5 eV": 0.41}, "shares_at_the_fermi_level_percent": {"Bi 6p": 39, "In 5p": 37, "In 5s": 12, "Bi 6s": 3, "the rest": 8}, "states_at_the_fermi_level_per_eV_per_atom_of_its_element": {"In 5s": 0.11, "In 5p": 0.33, "Bi 6s": 0.032, "Bi 6p": 0.46}}, "structure": {"cell": {"a": 4.813, "b": 6.623, "c": 8.36, "alpha": 76.38, "beta": 91.05, "gamma": 75.57}, "sites": [["Mg", "2i", 0.2163, 0.8341, 0.707], ["In", "2i", 0.1724, 0.4618, 0.3448], ["In", "2i", 0.3421, 0.3599, 0.9324], ["Bi", "1a", 0, 0, 0], ["Bi", "2i", 0.3912, 0.8615, 0.3572]], "relaxed_in": "r²SCAN+rVV10", "starting_structure": "a calculated one from the Alexandria database"}, "ground_state": {"method": "r²SCAN+rVV10", "program": "our DFT code", "energy_above_hull_meV_per_atom": 102, "magnetic_order": "none"}, "notes_on_the_results": {"notes": ["Part of In 5p lies far down, among the s bands, which pull its lower mark down to −9.2 eV, and can pull its centre too, which comes out at −3.22 eV, so neither is given as a value.", "Within 1.5 eV of the Fermi level the density of states, per eV and atom and averaged over about 0.1 eV, is highest (0.55) at the lower end of that range. Within 1.5 eV of the Fermi level it is lowest (0.34) at +0.35 eV.", "The remaining notes are on the crystal's structure and ground state.", "The crystal's relaxation moved far from the starting structure."]}, "run_times": {"this_property": ["Our DFT code, r²SCAN+rVV10 single point with density of states (9 atoms, 240 k-points, 1,232-point k-mesh for the density of states): 1.7 min on 16 vCPUs (Intel Xeon)."]}}